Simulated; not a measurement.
{"formula": "Yb2TeO6", "space_group": "P321", "property": "effective masses", "method": {"name": "r²SCAN without spin–orbit coupling or phonons, as the bare bands' conductivity masses, averaged over each edge's carriers at 300 K", "program": "The DFT code and BoltzTraP2 26.3.1"}, "notes": ["A carrier's mass is the harmonic mean over directions.", "The distance to the next band is the least at one k-point, among the states within 0.1 eV of the edge.", "A density-of-states mass is that of one band with both spins which would hold as many carriers.", "Spin–orbit coupling on its heavy atoms can change the masses markedly.", "The moments are held in their order, which a real crystal may have lost at 300 K. Another order, even of nearly the same energy, can halve or double a heavy mass.", "Values are capped at 50 mₑ. A heavier mass is only rough, and the interpolation's noise can make it far too light.", "The remaining notes are on the crystal's structure and ground state.", "A real form can lie above another if it is made at high pressure or temperature. DFT can also misrank two forms, as r²SCAN puts rutile above anatase, and hcp Co above bcc.", "r²SCAN binds trivalent Yb too weakly, by about 0.6 eV for each Yb atom beyond its usual error, and divalent YbCl₂ by 0.4, in our tests against measurement. It also puts Yb's filled 4f levels too high, which narrows the gap of a compound of divalent Yb or closes it.", "The ground state's band edges weren't searched for again with spin–orbit coupling, so its gap with that may be too wide. The ground state's two gaps alone don't show whether spin–orbit coupling has inverted the bands.", "Beside the open 4f shell of trivalent Ce, Eu or Yb, the gap in r²SCAN usually opens at the 4f levels, and was 4 to 8 times too narrow in our tests on five oxides.", "With spin–orbit coupling a gap in r²SCAN is usually too narrow, unless the bands are inverted, so it needn't be nearer the real one than the gap without.", "r²SCAN can choose the wrong magnetic order, or give one to a crystal that really has none."], "caution": "Some of these results are doubtful; see the notes after them.", "values": {"electron_mass_mₑ": "over 50", "electron_masses_by_direction_mₑ": {"in the ab plane": "over 50", "along c": "over 50"}, "electron_density_of_states_mass_mₑ": 23, "effective_density_of_conduction_states_at_300_K_per_cm3": 2.8e+21, "conduction_bottom_at": "Γ", "distance_to_the_next_conduction_band_of_its_spin_eV": 0.0, "distance_to_the_conduction_bottom_of_the_other_spin_eV": 2.8, "hole_mass_mₑ": 28, "hole_masses_by_direction_mₑ": {"in the ab plane": 42, "along c": 16}, "hole_density_of_states_mass_mₑ": 11, "effective_density_of_valence_states_at_300_K_per_cm3": 8.6e+20, "valence_top_at": "A", "distance_to_the_next_valence_band_of_its_spin_eV": 0.0, "distance_to_the_valence_top_of_the_other_spin_eV": 0.44}, "structure": {"cell": {"a": 9.014, "c": 5.074}, "sites": [["Yb", "3e", 0.3765, 0, 0], ["Yb", "3f", 0.7141, 0, 0.5], ["Te", "1a", 0, 0, 0], ["Te", "2d", "1/3", "2/3", 0.499], ["O", "6g", 0.0799, 0.2013, 0.2135], ["O", "6g", 0.1316, 0.589, 0.2845], ["O", "6g", 0.2233, 0.463, 0.7149]], "relaxed_in": "r²SCAN", "starting_structure": "a calculated one from the Materials Project"}, "ground_state": {"method": "r²SCAN", "program": "dft", "energy_above_hull_meV_per_atom": 6, "magnetic_order": "ferromagnetic", "kind_of_order_is_decided_in_this_method": false}, "notes_on_the_results": {"notes": ["Electrons, whose edge lies at Γ: 180 mₑ in the ab plane and 110 along c, with a harmonic mean of 150. Their density-of-states mass, that of one band with both spins which would hold as many carriers as all their valleys do, is 23.2 mₑ. At the edge's own wavevector, the next band of its spin lies 0.07 eV higher. Among the states within 0.1 eV of the edge, that vertical distance falls to zero. The other spin's edge lies about 2.80 eV higher.", "HSE06 puts the valence top at M, so the holes' masses may differ from these.", "The gap of these bands, 0.66 eV, is well under HSE06's, 4.60, so their edges may be other states than the real ones, or have other shapes.", "A check of the slopes at some points suggests that the interpolation makes the holes about 10% too heavy.", "The remaining notes are on the crystal's structure and ground state.", "The crystal lies 6 meV per atom above another structure of this formula, one built by analogy with a form of Tm₂TeO₆, in space group P2_12_12_1.", "The magnetic order is undecided, since the lowest states are too close to rank with confidence."], "on_the_method": {"known_error": "We have no test on magnets or on bands as narrow as its electrons' and holes', whose masses depend strongly on the functional, and whose real carriers often hop as small polarons."}}, "run_times": {"this_property": ["r²SCAN single point with band energies, 6 runs (27 atoms, 128 k-points, spin-polarised): from 55 s (bands at 27 k-points) to 2.8 min (bands at 160 k-points) on 16 vCPUs (AMD EPYC), summing to 13 min.", "BoltzTraP2, band interpolation and Boltzmann transport (27 atoms, 21 bands, 49 irreducible k-points): 6 s on 4 vCPUs (AMD EPYC).", "Together these used 3.4 vCPU-hours."]}}